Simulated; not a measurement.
{"formula": "Co3Ru", "space_group": "P-6m2", "property": "Mössbauer parameters", "of": {"nucleus": "99Ru"}, "method": {"name": "r²SCAN", "program": "dft", "known_error": "In our tests its isomer shifts missed 11 measured ones by 0.06 mm/s on average, of a range of 1.9."}, "notes": ["The parameters are for atoms at rest. Velocities are for the γ ray of 89.4 keV. The coupling is eQVzz, for the excited level's tabulated quadrupole moment Q of +231 mb (Stone, IAEA, INDC(NDS)-0833, 2021).", "The hyperfine field rests on the calculated magnetic order, leaves out its orbital and dipolar parts, which can be as large, and isn't given as a value. In our tests on two oxides, with parallel spins, it was 0.9 and 2.9 times the measured one.", "The isomer shift is against Ru metal, from the density at the nucleus by a straight line that is fitted to the measured shifts of 11 sites. Four of those are complex ions, which we calculated in salts of our own choice. We haven't compared this nucleus's calculated couplings with measured ones.", "The gradients are those of the magnetic state, whose order, uneven filling of the orbitals or slight distortion can give a site a gradient or an asymmetry that the structure's symmetry forbids.", "The remaining notes are on the crystal's structure and ground state.", "r²SCAN puts the magnetic metals Cr, Fe and Co too low in energy beside many of their compounds, so one that has been made can seem unstable, most of all where that element is among its competing phases.", "r²SCAN can give a metal moments that are too large, or that the real one lacks, and can choose the wrong order."], "caution": "The crystal's structure or ground state is in some doubt; see the notes after the results.", "values": {"sites": {"Ru": {"isomer_shift_mm_per_s": 0.15, "quadrupole_coupling_mm_per_s": 0.29, "Vzz_1e21_V_per_m2": 3.69, "asymmetry": 0, "Vzz_axis": "along c", "contact_hyperfine_field_T": null}}}, "structure": {"cell": {"a": 2.574, "c": 8.062}, "sites": [["Co", "1a", 0, 0, 0], ["Co", "2h", "1/3", "2/3", 0.2428], ["Ru", "1b", 0, 0, 0.5]], "relaxed_in": "r²SCAN", "starting_structure": "an ordered model of a disordered alloy, made by putting other elements into a structure from the Materials Project or the Crystallography Open Database and relaxing it with the learned potential PET-OMat"}, "ground_state": {"method": "r²SCAN", "program": "dft", "energy_above_hull_meV_per_atom": 150, "magnetic_order": "antiferromagnetic"}, "notes_on_the_results": {"notes": ["At Ru the calculation gives a contact hyperfine field of zero.", "By Löwdin's projections, Ru's d orbitals hold 7.34 electrons, and dxy + dx²−y² − (dxz + dyz)/2 − dz² is −0.04, with z along the axis of Vzz. These counts move charge from anions to cations, so they compare only between sites with like neighbours, and to about 0.03 electron. A positive imbalance makes Vzz more positive, but uneven p orbitals, which aren't counted, often outweigh it.", "The remaining notes are on the crystal's structure and ground state.", "Another structure of this formula, one built by analogy with a form of RuIr₃, in space group I4/mmm, lies 11 meV per atom below the crystal."]}, "run_times": {"this_property": ["r²SCAN single point with electric field gradients, 2 runs (8 atoms, spin-polarised): 41 s (2,500 k-points) and 46 s (5,120 k-points) on 16 vCPUs (AMD EPYC).", "r²SCAN single point (8 atoms, 1,083 k-points, spin-polarised): 45 s on 4 vCPUs (AMD EPYC).", "Together these used 26 vCPU-minutes."]}}